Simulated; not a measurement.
{"material": "amorphous SiO₂/largely crystalline HfO₂ with an oxide layer of 50% Pr and 50% W", "family": "dipole layers between amorphous silica and largely crystalline hafnia", "design": {"dopant": "Pr", "codopant": "W", "share": 50}, "added_cations_1e14_per_cm2": {"Pr": 3.63, "W": 3.63}, "method": "Learned potentials made this structure. NEP89 quenched the two films, and PET-MAD relaxed them, and then, with every mass set to 25 u, melted the middle of the stack at 5000 K, held it at 3200 K for 4.5 ps, cooled it to 1400 K in 9 ps and then to 100 K, and relaxed it. r²SCAN in our DFT code at 500 eV (PAW, Γ point, dipole correction) then relaxed it for up to 12 steps, towards 0.12 eV/Å. Atoms tagged 0 stayed where the potentials put them, and those tagged 2 moved as one body. The undoped stacks' and crystalline oxides' values were calculated beforehand in our DFT code, with the same PAW files. A threshold shift is the vacuum step of a blank, which is the same stack with a layer of HfO₂, less this stack's. The learned potential is poor for open 4f shells, so it melted La in place of Pr, and only the DFT relaxation tells the two apart. There Pr is trivalent, with its 4f electrons held in the core, so their levels are left out of the gap.", "check_against_measurements": "This method missed its check: for six elements, differences between mean shifts were 0.32 V off, where 0.25 was allowed and predicting no change gives 0.44. That supports a large change's direction, and not its size. The other quantities are unchecked. No measured shift was compared for Pr. No measured shift was compared for W.", "limits": "There is no silicon channel, gate metal or fixed charge, and the layer was put at the interface by hand. The potentials have no explicit long-range electrostatics. PET-MAD's energies favour large dipoles more than r²SCAN's do, so it probably exaggerates differences between layers. The slab's free faces can set its gap. The melt's height is fixed by an assumed volume for each oxide, which the added thickness mostly repeats.", "note": "This is one small glass. Its step scatters from glass to glass by 0.6 to 1.2 V, depending on the layer, so only the mean of many is a prediction. A state's shares are as our DFT code divides it among the atoms, and another division would give other shares.", "caution": "Some of these results are doubtful; see the notes after them.", "zero_of_the_shifts": "The blank only adds HfO₂ to HfO₂, which should shift nothing, yet its vacuum step lies 0.26 ± 0.05 V from that of the stack with no layer, for an unknown cause. So the zero of these shifts is unsure by about that much, and those from the blank were mostly more negative than the measured ones.", "threshold_shift_of_all_cells_V": {"mean": -0.408, "standard_error": 0.081, "cells": 127, "mean_from_the_stack_with_no_layer": -0.145}, "r2SCAN": {"vacuum_step_hafnia_less_silica_eV": 0.778, "slab_gap_eV": 2.169, "highest_filled_state_shares": {"O": 0.95, "Si": 0.0, "Hf": 0.05, "W": 0.0, "Pr": 0.0}, "lowest_empty_state_shares": {"O": 0.4, "Si": 0.01, "Hf": 0.02, "W": 0.57, "Pr": 0.0}, "threshold_shift_V": -2.2, "largest_force_left_eV_per_angstrom": 0.222, "dopants": {"Pr": {"effective_coordination_number": 5.4, "oxygen_bond_angstrom": 2.39, "share_of_its_oxygens_on_Si": 0.3, "share_of_its_oxygens_on_Hf": 0.7}, "W": {"effective_coordination_number": 4.39, "oxygen_bond_angstrom": 1.842, "share_of_its_oxygens_on_Si": 0.17, "share_of_its_oxygens_on_Hf": 0.44}}, "Si_O_Si_bridges": 43, "oxygens_on_one_Si": 10, "O_O_bonds": 0}, "structure_from_the_learned_potentials": {"cell_angstrom": [10.5, 10.5, 30.0], "elements": "O O Si O O O O O O Si Si O Si Si Si O O O Si O O O Si O O O Si Si O O Si O O O Si O Si O O Si O O O O O Si O Si O Si Si O O Si Si Si O O O O O Si O O O O Si Si O O O O Hf Hf O Hf O O Hf O Hf O O Hf Hf O Hf O Hf O O O O O O Hf O O O O O Hf O Hf O O Hf Hf O O Hf O O O O O O O O O Hf O O O O Hf O O Hf Hf Hf O O Hf O Hf Hf O O O O O Hf O O O W Pr W O O O Pr O O Pr W O O O O Pr O O O O O W O O", "tags": "10000100011111010100010000011110100100011101110110011100100100010010101011121212111122212122221111112211112121212221212212112212111122222222112211111111111111111111111111", "positions_angstrom": [[5.058, 4.364, 10.004], [2.27, 1.735, 8.296], [4.449, 5.534, 6.098], [8.019, 7.15, 5.106], [8.524, 3.012, 6.33], [10.37, 5.339, 10.6], [5.318, 6.712, 5.357], [0.569, 9.319, 8.546], [6.514, 10.289, 7.596], [2.788, 0.751, 9.487], [2.602, 7.561, 11.754], [5.852, 8.79, 9.698], [0.776, 10.163, 11.66], [9.744, 0.19, 14.17], [6.81, 8.898, 8.413], [6.56, 3.671, 14.322], [5.598, 1.404, 5.733], [8.316, 9.08, 9.039], [6.651, 0.181, 5.998], [6.735, 7.722, 7.304], [9.37, 0.597, 7.749], [3.189, 1.924, 17.371], [8.494, 4.187, 7.443], [1.124, 5.967, 8.221], [9.398, 8.479, 6.797], [2.342, 7.92, 7.075], [1.857, 1.486, 6.708], [10.314, 3.728, 9.935], [4.163, 1.27, 10.15], [1.746, 3.913, 13.077], [5.567, 4.101, 11.501], [7.057, 4.287, 8.143], [6.815, 5.094, 11.681], [2.818, 5.676, 6.004], [5.484, 4.293, 8.488], [4.327, 4.414, 12.469], [4.62, 2.615, 6.231], [8.17, 0.663, 5.561], [8.886, 5.684, 7.027], [5.534, 8.784, 11.292], [1.467, 8.693, 11.717], [6.662, 7.84, 11.989], [1.88, 10.378, 6.476], [4.055, 8.24, 11.541], [3.655, 1.904, 12.678], [1.347, 5.526, 9.756], [4.791, 5.529, 7.694], [3.272, 3.417, 13.297], [5.598, 10.389, 11.822], [1.972, 9.331, 7.71], [1.638, 6.504, 6.755], [9.652, 2.808, 11.025], [0.557, 0.266, 13.168], [7.159, 6.38, 12.621], [9.27, 1.555, 6.426], [6.573, 7.714, 5.684], [2.35, 6.491, 10.528], [0.367, 1.914, 6.149], [4.869, 4.063, 5.498], [5.493, 3.379, 16.665], [4.868, 2.918, 7.832], [9.285, 6.987, 6.144], [3.149, 9.836, 8.702], [0.674, 3.905, 16.664], [9.59, 3.572, 8.471], [6.321, 9.27, 5.211], [4.757, 1.33, 11.646], [9.541, 9.507, 8.053], [1.75, 0.587, 10.715], [3.066, 2.214, 5.911], [1.458, 3.879, 9.707], [0.346, 6.641, 5.753], [3.34, 2.136, 19.46], [8.41, 1.72, 20.808], [9.706, 0.141, 20.791], [3.126, 0.745, 23.357], [6.613, 0.84, 21.299], [8.376, 9.836, 22.878], [5.192, 9.975, 20.714], [6.624, 7.431, 24.892], [8.142, 2.495, 15.016], [8.075, 1.629, 18.758], [6.28, 5.685, 16.472], [0.97, 4.015, 20.791], [10.125, 5.992, 23.368], [3.122, 4.618, 24.842], [8.379, 3.328, 24.465], [1.378, 2.435, 19.334], [4.877, 8.579, 24.462], [1.118, 8.243, 19.601], [1.377, 7.108, 23.076], [4.874, 1.863, 23.071], [4.876, 7.11, 23.074], [3.123, 9.868, 24.825], [8.557, 7.368, 19.913], [7.342, 10.324, 17.677], [9.355, 3.749, 13.979], [9.909, 4.355, 19.044], [5.273, 0.58, 18.026], [10.258, 5.658, 21.286], [10.124, 7.43, 24.891], [3.126, 5.991, 23.368], [3.62, 0.663, 20.749], [7.008, 3.433, 18.319], [10.024, 2.796, 21.296], [7.501, 3.491, 20.384], [6.625, 5.995, 23.365], [10.446, 4.95, 13.072], [10.129, 2.178, 24.885], [0.47, 6.216, 14.542], [8.376, 8.582, 24.463], [3.056, 3.545, 20.882], [8.381, 4.587, 22.885], [1.38, 1.862, 23.066], [1.371, 9.834, 22.878], [6.746, 9.494, 19.434], [6.628, 9.874, 24.834], [3.174, 6.092, 21.303], [4.881, 9.835, 22.879], [10.13, 4.62, 24.843], [9.781, 8.936, 19.741], [3.126, 2.175, 24.892], [6.466, 5.888, 21.201], [8.418, 3.31, 16.786], [4.871, 4.584, 22.886], [4.875, 3.327, 24.466], [9.342, 9.896, 18.049], [6.626, 4.621, 24.836], [2.769, 7.112, 19.695], [4.746, 4.772, 20.674], [8.39, 5.373, 20.56], [1.648, 5.394, 19.166], [8.374, 7.111, 23.074], [10.128, 0.743, 23.358], [6.626, 2.181, 24.888], [1.376, 8.578, 24.463], [6.626, 0.745, 23.36], [3.128, 7.428, 24.894], [10.125, 9.872, 24.833], [8.377, 1.862, 23.072], [4.383, 5.916, 19.057], [3.948, 6.086, 15.219], [1.378, 3.327, 24.464], [1.376, 4.583, 22.883], [3.873, 3.551, 14.808], [7.445, 5.285, 18.699], [0.413, 5.257, 17.738], [8.503, 7.337, 15.367], [4.785, 1.577, 16.537], [4.372, 0.661, 15.162], [9.671, 6.41, 17.19], [9.821, 10.109, 10.999], [10.321, 1.874, 17.724], [4.27, 8.448, 19.831], [5.104, 3.226, 19.33], [8.211, 1.026, 11.157], [5.438, 4.854, 15.181], [6.859, 1.178, 16.143], [5.974, 2.479, 11.591], [9.38, 9.194, 14.576], [6.33, 6.242, 14.015], [6.29, 7.267, 18.632], [7.102, 8.567, 16.792], [2.29, 8.501, 15.21], [8.737, 6.352, 12.953], [2.524, 6.739, 13.115], [9.831, 1.205, 15.462], [2.229, 6.815, 15.059], [8.453, 0.97, 13.419], [1.812, 6.39, 16.829]]}, "structure_after_r2SCAN": {"cell_angstrom": [10.5, 10.5, 30.0], "elements": "O O Si O O O O O O Si Si O Si Si Si O O O Si O O O Si O O O Si Si O O Si O O O Si O Si O O Si O O O O O Si O Si O Si Si O O Si Si Si O O O O O Si O O O O Si Si O O O O Hf Hf O Hf O O Hf O Hf O O Hf Hf O Hf O Hf O O O O O O Hf O O O O O Hf O Hf O O Hf Hf O O Hf O O O O O O O O O Hf O O O O Hf O O Hf Hf Hf O O Hf O Hf Hf O O O O O Hf O O O W Pr W O O O Pr O O Pr W O O O O Pr O O O O O W O O", "tags": "10000100011111010100010000011110100100011101110110011100100100010010101011121212111122212122221111112211112121212221212212112212111122222222112211111111111111111111111111", "positions_angstrom": [[5.136, 4.352, 10.027], [2.27, 1.735, 8.296], [4.449, 5.534, 6.098], [8.019, 7.15, 5.106], [8.524, 3.012, 6.33], [10.524, 5.244, 10.638], [5.318, 6.712, 5.357], [0.569, 9.319, 8.546], [6.514, 10.289, 7.596], [2.857, 0.763, 9.472], [2.743, 7.448, 11.705], [5.818, 8.689, 9.645], [0.961, 10.115, 11.649], [10.002, 0.183, 14.154], [6.81, 8.898, 8.413], [6.889, 3.776, 14.256], [5.598, 1.404, 5.733], [8.31, 9.106, 9.046], [6.651, 0.181, 5.998], [6.735, 7.722, 7.304], [9.37, 0.597, 7.749], [3.402, 2.058, 17.184], [8.494, 4.187, 7.443], [1.124, 5.967, 8.221], [9.398, 8.479, 6.797], [2.342, 7.92, 7.075], [1.857, 1.486, 6.708], [10.411, 3.655, 9.897], [4.288, 1.226, 10.063], [2.043, 3.802, 13.189], [5.777, 4.051, 11.482], [7.057, 4.287, 8.143], [7.033, 5.05, 11.596], [2.818, 5.676, 6.004], [5.484, 4.293, 8.488], [4.596, 4.293, 12.539], [4.62, 2.615, 6.231], [8.17, 0.663, 5.561], [8.886, 5.684, 7.027], [5.675, 8.658, 11.27], [1.752, 8.695, 11.62], [6.929, 7.794, 11.825], [1.88, 10.378, 6.476], [4.274, 7.996, 11.665], [3.867, 1.781, 12.603], [1.445, 5.48, 9.725], [4.791, 5.529, 7.694], [3.546, 3.251, 13.326], [5.749, 10.296, 11.714], [1.972, 9.331, 7.71], [1.638, 6.504, 6.755], [9.806, 2.612, 10.888], [0.809, 0.227, 13.149], [7.432, 6.352, 12.527], [9.27, 1.555, 6.426], [6.573, 7.714, 5.684], [2.505, 6.458, 10.398], [0.367, 1.914, 6.149], [4.869, 4.063, 5.498], [5.787, 3.625, 16.616], [4.868, 2.918, 7.832], [9.285, 6.987, 6.144], [3.149, 9.836, 8.702], [0.97, 3.984, 16.594], [9.59, 3.572, 8.471], [6.321, 9.27, 5.211], [4.941, 1.253, 11.538], [9.541, 9.507, 8.053], [1.848, 0.623, 10.706], [3.066, 2.214, 5.911], [1.547, 3.841, 9.597], [0.346, 6.641, 5.753], [3.646, 2.245, 19.294], [8.68, 1.746, 20.696], [9.943, 0.168, 20.514], [3.39, 0.853, 23.238], [6.872, 0.912, 21.178], [8.639, 9.944, 22.76], [5.429, 10.065, 20.622], [6.888, 7.54, 24.773], [8.443, 2.552, 14.935], [8.329, 1.678, 18.64], [6.558, 5.965, 16.311], [1.247, 4.044, 20.723], [10.389, 6.1, 23.25], [3.385, 4.726, 24.723], [8.642, 3.436, 24.346], [1.678, 2.524, 19.2], [5.14, 8.687, 24.344], [1.36, 8.305, 19.333], [1.64, 7.216, 22.957], [5.138, 1.971, 22.953], [5.14, 7.219, 22.955], [3.387, 9.977, 24.706], [8.769, 7.451, 19.731], [7.51, 10.453, 17.518], [9.665, 3.754, 13.824], [10.125, 4.367, 18.919], [5.54, 0.952, 17.886], [10.504, 5.704, 21.14], [10.388, 7.539, 24.772], [3.389, 6.1, 23.25], [3.889, 0.757, 20.57], [7.254, 3.467, 18.261], [10.323, 2.792, 21.187], [7.807, 3.547, 20.284], [6.888, 6.103, 23.247], [10.798, 5.019, 13.074], [10.393, 2.286, 24.766], [0.633, 6.206, 14.648], [8.639, 8.69, 24.345], [3.335, 3.612, 20.765], [8.644, 4.695, 22.767], [1.643, 1.97, 22.948], [1.635, 9.942, 22.759], [6.912, 9.635, 19.232], [6.892, 9.982, 24.716], [3.419, 6.2, 21.172], [5.145, 9.943, 22.76], [10.394, 4.728, 24.724], [10.024, 8.984, 19.469], [3.389, 2.283, 24.773], [6.714, 5.993, 21.061], [8.71, 3.339, 16.69], [5.135, 4.692, 22.767], [5.139, 3.436, 24.348], [9.538, 9.99, 17.818], [6.89, 4.729, 24.718], [3.035, 7.195, 19.542], [4.979, 4.892, 20.572], [8.628, 5.45, 20.436], [1.896, 5.435, 19.088], [8.638, 7.219, 22.956], [10.391, 0.851, 23.24], [6.889, 2.289, 24.769], [1.64, 8.686, 24.344], [6.889, 0.854, 23.241], [3.392, 7.536, 24.776], [10.389, 9.98, 24.715], [8.641, 1.97, 22.953], [4.617, 6.013, 18.909], [4.101, 5.836, 14.993], [1.642, 3.435, 24.346], [1.64, 4.691, 22.765], [4.285, 3.205, 14.788], [7.674, 5.33, 18.559], [0.646, 5.298, 17.704], [8.697, 7.351, 15.34], [4.937, 1.732, 16.265], [4.501, 0.508, 15.158], [9.974, 6.523, 17.137], [9.998, 9.962, 11.03], [10.551, 1.915, 17.666], [4.532, 8.519, 19.746], [5.38, 3.373, 19.247], [8.37, 0.891, 11.198], [5.762, 4.906, 15.169], [7.006, 1.318, 15.903], [6.164, 2.407, 11.47], [9.633, 9.193, 14.544], [6.568, 6.299, 13.89], [6.548, 7.369, 18.566], [7.301, 8.666, 16.678], [2.692, 8.4, 14.931], [9.002, 6.346, 12.883], [2.382, 6.511, 12.951], [10.107, 1.242, 15.401], [2.436, 6.732, 15.016], [8.709, 0.951, 13.394], [2.13, 6.519, 16.795]]}, "notes_on_the_results": {"known_limit": "Where our DFT code holds a lanthanide's 4f shell in the core, it uses pslibrary's PAW files with an added f projector. That projector was set by agreement with VASP, so a repeat in VASP isn't wholly independent. "}, "run_times": ["melt and quench of 2 cells with the learned potential PET-MAD, 64 runs (170 atoms): 2,576 to 5,684 s each on 4 vCPUs (AMD EPYC, Intel Xeon).", "r²SCAN relaxation in our DFT code, 128 runs (170 atoms): 158 to 1,750 s each on 16 vCPUs (AMD EPYC, Intel Xeon).", "HSE06 single point in our DFT code, 4 runs (170 atoms): 580 to 999 s each on 16 vCPUs (AMD EPYC, Intel Xeon)."]}